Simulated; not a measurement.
{"formula": "HfAg4", "space_group": "I4/m", "property": "relaxed structure and formation energy", "method": {"name": "r²SCAN", "program": "dft", "known_error": "On alloys and other crystals with few anions or none in our tests, it missed measured formation enthalpies by 0.05 eV per atom and volumes by 1.5% on average. Its competing phases and elements may have used any of our builds. Put on one zero, their energies agreed within 0.13 meV per atom in nine of ten, but about one magnetic run in fifty ended in another state."}, "notes": ["A learned potential took the relaxation's first steps, and DFT finished it. No distortion of lower symmetry was looked for, except any that an order of spins or orbitals brings, so the crystal may be unstable against one.", "The values with spin–orbit coupling rest on a further run, with no atom moved. All the others leave it out.", "The hull is built from a list of measured and predicted phases of these elements, in the same method. Most of those were relaxed by a learned potential and then loosely by DFT, which in a few left the potential's cell as it was.", "In our tests the cohesive energies of 22 transition metals missed by 0.4 eV per atom on average, and a compound carries its elements' errors in proportion.", "The states at the Fermi level are averaged over about 0.1 eV.", "The formation energy is relative to hcp Hf and fcc Ag.", "Our list of phases has no other structure of this formula, so none was compared."], "values": {"formation_energy_eV_per_atom": 0.013, "energy_above_hull_meV_per_atom": 57, "cohesive_energy_eV_per_atom": 3.56, "band_gap_eV": 0.0, "states_at_fermi_level_per_eV_per_atom": 0.23, "unenhanced_sommerfeld_coefficient_mJ_per_K2_per_mol_of_atoms": 0.53, "density_g_per_cm3": 11.44, "volume_Å3_per_atom": 17.71, "magnetic_order": "none", "formation_energy_with_spin_orbit_eV_per_atom": 0.011, "band_gap_with_spin_orbit_eV": 0.0, "states_at_fermi_level_with_spin_orbit_per_eV_per_atom": 0.22, "dimensions_of_bonding": 3, "is_polar": false, "nearest_neighbours_Å": {"Ag–Ag": 2.86, "Hf–Ag": 2.9}, "neighbours": {"Hf": "12 Ag (8 at 2.90 and 4 at 2.96 Å) [cuboctahedron]", "Ag": "9 Ag at 2.86 to 3.02 Å and 3 Hf (2 at 2.90 and 1 at 2.96 Å) [cuboctahedron]"}, "shortest_distances_of_other_pairs_Å": {"Hf–Hf": 3.98}, "lowest_mixture_of_other_formulas": [{"formula": "Ag", "share_of_atoms": 0.6}, {"formula": "HfAg", "space_group": "P4/nmm", "share_of_atoms": 0.4, "formation_energy_eV_per_atom": -0.11, "structure_is_from": "the Materials Project"}], "energy_above_that_mixture_meV_per_atom": 57}, "structure": {"cell": {"a": 6.671, "c": 3.98}, "sites": [["Hf", "2a", 0, 0, 0], ["Ag", "8h", 0.201, 0.3962, 0]], "relaxed_in": "r²SCAN", "before_relaxation": {"source": "a calculated one from the Alexandria database", "space_group": "I4/m", "cell": {"a": 6.735, "c": 4.02}, "sites": [["Hf", "2a", 0, 0, 0], ["Ag", "8h", 0.2021, 0.3965, 0]]}}, "notes_on_the_results": {"notes": ["The relaxed crystal is itself among the listed phases, one from Alexandria.", "No lower state came from starting with parallel or opposed spins."]}, "run_times": {"relaxation_and_ground_state": ["The learned potential PET-MAD, first guess at the structure, which DFT may not use (5 atoms): 15 s on 4 vCPUs (AMD EPYC).", "r²SCAN single point, 7 runs: from 6 s (5 atoms, 360 k-points, light settings) to 15 s (10 atoms, 180 k-points, spin-polarised, light settings) on 4 vCPUs (AMD EPYC), summing to 67 s.", "r²SCAN single point, 2 runs (10 atoms, 180 k-points, spin-polarised, light settings): 9 to 11 s each on 16 vCPUs (AMD EPYC).", "r²SCAN relaxation (5 atoms, 500 k-points, 5 steps): 15 s on 4 vCPUs (AMD EPYC).", "r²SCAN relaxation (5 atoms, 1,215 k-points, 5 steps): 12 s on 16 vCPUs (AMD EPYC).", "r²SCAN single point with band energies (5 atoms, 500 k-points, bands at 366 k-points): 16 s on 4 vCPUs (AMD EPYC).", "r²SCAN single point with density of states (5 atoms, 324 k-points, 2,592-point k-mesh for the density of states): 15 s on 4 vCPUs (AMD EPYC).", "r²SCAN+SOC single point with density of states (5 atoms, 324 k-points, 2,592-point k-mesh for the density of states): 28 s on 16 vCPUs (AMD EPYC).", "Together these used 25 vCPU-minutes."]}}